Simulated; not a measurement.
{"subject": "Diffusion of one Ti adatom on Cu(111) under 3% of biaxial compression", "series": ["Adatoms on Cu(111) under 3% of biaxial compression, in which the adatom changes", "Ti adatoms on Cu(111), under strain, in which the biaxial strain changes"], "substrate": "The cell has Cu₆₄ and one adatom, in 9.77 × 9.77 Å at 60°, and is 21.7 Å high. It was cut from the fcc crystal (a = 3.561 Å in r²SCAN+rVV10), with close-packed rows along x, and its lowest 32 atoms are held. The clean slab was relaxed in each semilocal method, also from one random shake, which found nothing lower by over 0.02 eV. No other reconstruction was tried, whatever the real face does.", "method": {"r²SCAN+rVV10": "Plane-wave PAW in the DFT code, with a cutoff of 450 eV (the middle of a smooth one), 3 × 3 k-points centred on Γ, Gaussian smearing of 0.15 eV extrapolated to zero, and a dipole correction. Spin is collinear, with a free moment. Each site and saddle is converged to 0.03 eV/Å on DFT's own forces, and each saddle's DFT curvature along its path is negative or nearly zero, unless a doubt says otherwise. Forces had an SCF tolerance of 1e-6 eV an atom, which is looser than the default. Each energy had the default, and the program's search for lower electronic states.", "PBEsol": "Converged in the same way at its own lattice constant (+0.1%), with a cutoff of 420 eV. Its points began at r²SCAN+rVV10's, and it had no search of its own for other sites or paths.", "RPBE": "Converged in the same way at its own lattice constant (+3.2%), with a cutoff of 420 eV. Its points began at r²SCAN+rVV10's, and it had no search of its own for other sites or paths.", "search": "The learned potential PET-MAD-S v1.6.0 and then PET-OMat-S v1.0.0, corrected to this case's 13 r²SCAN+rVV10 points, proposed the structures. From 6 unlike places it found 1 site and traced 2 paths between sites, and 6 exchanges with one surface atom, of which DFT followed the lowest if it came within about 0.6 eV of the hops. Every energy here is DFT's, but which sites a saddle joins, and the stability of each point in other directions, rest on that corrected potential. An exchange that DFT didn't follow can still end far below the adatom's lowest site.", "left_out": "The energies have no zero-point or thermal part, and no spin–orbit coupling. The cell is neutral, and the surface has no defects but those named."}, "known_errors": ["No measurement on a strained, capped, alloyed or partly covered metal was compared. Against 87 measured barriers on flat faces, mostly of metals, r²SCAN+rVV10's median error is 26% (0.08 eV), more often too high than too low, which misses our mark of 20%. Between cases that share an adatom or a substrate and differ by over 0.1 eV, it has the right order in 169 of 186 pairs, with a mean error of 47% of the mean difference. The measurements have errors too, and those of different laboratories sometimes differ severalfold. On the 67 that all three have, the median errors are 25% in r²SCAN+rVV10, 26% in PBEsol and 19% in RPBE.", "Against 26 measured adsorption energies of metal atoms, nearly all on metals, r²SCAN+rVV10's median error is 26% (0.53 eV; always guessing the measured median gives 15%), and it binds too strongly in 21. That misses our mark of 10%.", "A harder search from other starts, begun on another potential, was made for 24 random cases of this sort. It changed none of 31 barriers by over 0.03 eV, and 2 more had a value in only one of the searches. Rearranged structures are only met by chance, and it met one over 0.1 eV below the usual search's lowest in 1 of those cases. In one its lowest site was 1.6 eV (20%) higher.", "In 15 random cases on flat metals, two more layers with a finer k-mesh and more vacuum changed barriers by a mean of 0.01 eV (2% of their mean size) and at most 0.03 eV, and adsorption energies by a mean of 0.04 eV (1% or less of their mean size) and at most 0.14 eV. In 1 case the larger cell gave no barrier. In one more the two cells' lowest sites were unlike structures, 2.8 eV apart.", "In 11 random cases on flat metals, a wider cell changed barriers by a mean of 0.01 eV (3% of their mean size) and at most 0.07 eV, and adsorption energies by a mean of 0.04 eV (1% of their mean size) and at most 0.11 eV. In one more the two cells' lowest sites were unlike structures, 1.1 eV apart."], "meanings": "An adsorption energy is from the clean slab and the free atom, and is negative where the atom binds. A barrier for hopping is the highest saddle on the lowest route that was found from the adatom's lowest site to a copy of it, less that site's energy. A structure counts as rearranged, and not as a site, if an atom of the slab has left its place, or if the adatom lies over 2 Å below where it would touch the slab from above (by covalent radii).", "energies_eV": {"barrier for hopping, in the easiest direction": {"r²SCAN+rVV10": 0.005, "PBEsol": 0.005, "RPBE": 0.01}, "adsorption energy": {"r²SCAN+rVV10": -3.387, "PBEsol": -3.841, "RPBE": -2.886}}, "agreement_between_methods": ["The barrier for hopping spans 0.005 eV among these 3 methods.", "The adsorption energy spans 0.955 eV among these 3 methods, or 28% of their mean size.", "They agree on the sign of each energy that more than one of them gives."], "rates_per_second": {"about": "At 25, 100, 250 and 400 °C, for crossing one copy of that saddle from the site that its barrier counts from, by transition-state theory with no tunnelling or recrossing. Every method takes r²SCAN+rVV10's prefactors, which treat the adatom alone, on a held slab, as a quantum harmonic oscillator. The prefactors haven't been checked against measurements, and an error of 0.1 eV in a barrier changes a rate 49-fold at 25 °C and 5.6-fold at 400 °C.", "hopping, in the easiest direction": {"prefactor": "1.7e12, 1.7e12, 1.7e12, 1.7e12 (from vibrations of 1.5, 2.8 and 6.3 THz at the site, and 2.4 and 6.3 THz across the saddle)", "note": "The barrier is under 3 kT from 25 °C in r²SCAN+rVV10, PBEsol and RPBE. The motion is then no longer by separate hops, and the rate is only a scale.", "r²SCAN+rVV10": "1.4e12, 1.5e12, 1.5e12, 1.6e12", "PBEsol": "1.4e12, 1.5e12, 1.5e12, 1.6e12", "RPBE": "1.2e12, 1.3e12, 1.4e12, 1.4e12", "fastest_over_slowest": "1.2, 1.2, 1.1, 1.1"}}, "routes_in_r²SCAN+rVV10": {"barrier for hopping, in the easiest direction": "Routes of this height span the whole plane. On the corrected potential one of them has 2 moves, of 0.8 and 1.7 Å, and advances by (-1.2, -2.1) Å."}, "sites_and_saddles_in_r²SCAN+rVV10": {"lowest site": {"place": "0.3 Å from a bridge", "nearest_neighbours_A": "2 Cu at 2.44, 1 Cu at 2.62", "height_over_the_clean_slab's_outermost_atom_A": 1.94, "most_displaced_atom_of_the_slab": "Cu, by 0.13 Å", "adatom's_Bader_charge_e": 1.0, "adatom's_Hirshfeld_moment_muB": 1.93, "cell's_moment_muB": 2.21, "change_in_the_work_function_eV": -1.46, "atoms_around_the_adatom_A": "Ti 0.00 0.00 0.00; Cu -0.32 1.27 -2.05; Cu 0.95 -0.92 -2.05; Cu -1.53 -0.89 -1.93; Cu 2.11 1.21 -1.86; Cu -2.74 1.22 -1.90; Cu -0.31 -3.00 -1.90; Cu 0.92 3.35 -1.93; Cu 3.36 -0.89 -1.93; Cu -1.53 3.35 -1.94; Cu 2.14 -3.02 -1.94; Cu 0.92 0.52 -4.06"}, "saddle of the hop": {"energy_over_the_lowest_site_eV": 0.005, "place": "an hcp hollow (above an atom of the second layer)", "nearest_neighbours_A": "1 Cu at 2.45, 1 Cu at 2.47, 1 Cu at 2.50", "height_over_the_clean_slab's_outermost_atom_A": 1.93, "most_displaced_atom_of_the_slab": "Cu, by 0.10 Å", "adatom's_Bader_charge_e": 1.0, "adatom's_Hirshfeld_moment_muB": 1.9, "cell's_moment_muB": 2.13, "change_in_the_work_function_eV": -1.46, "adatom's_rough_share_of_the_motion_along_the_path": 0.86, "atoms_around_the_adatom_A": "Ti 0.00 0.00 0.00; Cu -1.15 0.74 -2.03; Cu 0.11 -1.44 -2.01; Cu 1.35 0.73 -1.98; Cu -2.32 -1.39 -1.88; Cu 0.10 2.82 -1.89; Cu 2.53 -1.39 -1.89; Cu 0.10 0.01 -4.06; Cu -3.57 0.71 -1.93; Cu -2.34 2.84 -1.93; Cu -1.12 -3.52 -1.93"}}, "clean_surface": {"work_function_eV": {"r²SCAN+rVV10": 5.09, "PBEsol": 5.06, "RPBE": 4.65}, "top_layer's_d_band_centre_from_the_Fermi_level_eV": {"r²SCAN+rVV10": {"Cu": -2.75}}}, "free_atom": {"moment_muB": {"r²SCAN+rVV10": 4.0, "PBEsol": 4.0, "RPBE": 3.7}, "note": "Each is that method's lowest state, while the real atom has 2 unpaired electrons (by ASE's table)."}, "run_times": ["r²SCAN+rVV10 relaxation of a bulk metal in the DFT code (1 atoms): 8 s on 8 vCPUs (AMD EPYC).", "r²SCAN+rVV10 relaxation of a clean slab (64 atoms): 264 s on 16 vCPUs (AMD EPYC).", "search for sites and paths on the learned potential PET-MAD-S v1.6.0 (65 atoms): 154 s on 8 vCPUs (Intel Xeon).", "r²SCAN+rVV10 single points that steer the search in the DFT code, 4 runs (65 atoms): 10 to 30 s each on one H100.", "search for sites and paths on the learned potential PET-OMat-S v1.0.0, corrected to the DFT points so far, 3 runs (65 atoms): 57 to 161 s each on 8 vCPUs (AMD EPYC, Intel Xeon).", "r²SCAN+rVV10 points that settle a minimum, and its search for lower states, in the DFT code (65 atoms): 31 s on one H100.", "r²SCAN+rVV10 points that settle a saddle, and its search for lower states, in the DFT code, 2 runs (65 atoms): 41 to 44 s each on one H100.", "r²SCAN+rVV10 single point of a clean slab, with the search for lower states, in the DFT code (64 atoms): 266 s on 16 vCPUs (AMD EPYC).", "r²SCAN+rVV10 states of a free atom in the DFT code (1 atoms): 146 s on 8 vCPUs (AMD EPYC).", "r²SCAN+rVV10 single points for the adatom's vibrations in the DFT code, 2 runs (65 atoms): 35 to 42 s each on one H100.", "PBEsol relaxation of a bulk metal in the DFT code (1 atoms): 7 s on 8 vCPUs (AMD EPYC).", "PBEsol relaxation of a clean slab, 2 runs (64 atoms): 10 to 132 s each on 16 vCPUs (AMD EPYC).", "PBEsol single point of a clean slab, with the search for lower states, in the DFT code (64 atoms): 185 s on 16 vCPUs (AMD EPYC).", "PBEsol states of a free atom in the DFT code (1 atoms): 24 s on 8 vCPUs (AMD EPYC).", "PBEsol points that settle a minimum, and its search for lower states, in the DFT code (65 atoms): 38 s on one H100.", "PBEsol points that settle a saddle, and its search for lower states, in the DFT code, 2 runs (65 atoms): 32 to 34 s each on one H100.", "RPBE relaxation of a bulk metal in the DFT code (1 atoms): 6 s on 8 vCPUs (AMD EPYC).", "RPBE relaxation of a clean slab, 2 runs (64 atoms): 21 to 143 s each on 16 vCPUs (AMD EPYC).", "RPBE single point of a clean slab, with the search for lower states, in the DFT code (64 atoms): 202 s on 16 vCPUs (AMD EPYC).", "RPBE states of a free atom in the DFT code (1 atoms): 65 s on 8 vCPUs (AMD EPYC).", "RPBE points that settle a minimum, and its search for lower states, in the DFT code (65 atoms): 36 s on one H100.", "RPBE points that settle a saddle, and its search for lower states, in the DFT code, 2 runs (65 atoms): 30 to 31 s each on one H100."]}